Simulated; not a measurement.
{"formula": "Ba5Ga6", "space_group": "P6_3/mcm", "property": "Bader charges", "method": {"name": "r²SCAN, with Bader's analysis of the density", "program": "our DFT code", "known_error": "In our tests on over 100 crystals, our DFT code's and VASP's mean charges of an element differed by 0.01 e in the median, and by about 0.3 e at most, in perchlorates, where our DFT code's match a calculation with all the electrons."}, "notes": ["Sites are numbered by element in the order of the structure's list, and are given only where an element's atoms differ by 0.05 e or more.", "A Bader charge is not an oxidation state: in a salt it's usually smaller, and in an alloy it also counts how the atoms share the space.", "Our own script averages the atoms' charges, and gives any maximum of the density on a bond between two like atoms of a non-metal or metalloid to those atoms.", "Electrons between the atoms, as in an electride, count as an atom's unless the density has a maximum there."], "caution": "The crystal's structure or ground state is in some doubt; see the notes after the results.", "values": {"mean_charges_e": {"Ba": 1.01, "Ga": -0.81}, "charges_of_unlike_sites_e": {"Ba1": 1.11, "Ba2": 0.95}, "mean_basin_volumes_Å3": {"Ba": 36.1, "Ga": 32.5}, "electrons_outside_the_atoms_per_formula_unit": 0.2}, "structure": {"cell": {"a": 7.801, "c": 14.425}, "sites": [["Ba", "4d", "1/3", "2/3", 0], ["Ba", "6g", 0.3499, 0, 0.25], ["Ga", "12k", 0.1986, 0, 0.5767]], "relaxed_in": "r²SCAN", "starting_structure": "a calculated one from the Materials Project"}, "ground_state": {"method": "r²SCAN", "program": "our DFT code", "energy_above_hull_meV_per_atom": 0, "magnetic_order": "ferromagnetic", "kind_of_order_is_decided_in_this_method": false}, "notes_on_the_results": {"notes": ["The density has maxima away from the nuclei, whose 0.20 electrons per formula unit belong to no atom.", "The remaining notes are on the crystal's structure and ground state.", "The crystal's relaxation began in space group Pm with 22 atoms in the primitive cell, and ended within 0.03 Å of the higher symmetry of space group P6_3/mcm.", "The magnetic order is undecided, since a rougher run with opposed spins, which are slight within the atomic spheres, ended near or below parallel spins and wasn't followed up. DFT often gives a metal weak moments that the real one lacks, so this one's may not be real."]}, "run_times": {"this_property": ["Our DFT code, r²SCAN single point with Bader charges (22 atoms, 120 k-points, spin-polarised): 6.0 min on 16 vCPUs (Intel Xeon)."]}}